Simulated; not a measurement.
{"formula": "RbPaO3", "space_group": "Pm-3m", "property": "band gap", "method": {"name": "HSE06, without phonons or spin–orbit coupling, but for the values that name the coupling", "program": "dft", "known_error": "In our three tests on gaps that end in an empty f level, HSE06 without spin–orbit coupling lay 0 to 1.1 eV above the measured optical gap."}, "notes": ["The change that spin–orbit coupling makes to the gap is from HSE06 made self-consistent with it.", "The remaining notes are on the crystal's structure and ground state.", "Few compounds of Pa have been made, so a missing competing phase is likelier than usual."], "values": {"band_gap_eV": 4.97, "gap_type": "indirect", "valence_top_at": "Γ", "conduction_bottom_at": "R", "least_direct_gap_eV": 5.24, "least_direct_gap_at": "Γ", "band_gap_with_spin_orbit_eV": 4.23, "least_direct_gap_with_spin_orbit_eV": 4.73}, "structure": {"cell": {"a": 4.382}, "sites": [["Rb", "1a", 0, 0, 0], ["Pa", "1b", 0.5, 0.5, 0.5], ["O", "3c", 0, 0.5, 0.5]], "relaxed_in": "r²SCAN", "starting_structure": "a calculated one from the Materials Project"}, "ground_state": {"method": "r²SCAN", "program": "dft", "energy_above_hull_meV_per_atom": 0, "band_gap_eV": 3.38, "band_gap_with_spin_orbit_eV": 2.7, "magnetic_order": "none"}, "run_times": {"this_property": ["HSE06 single point with band energies (5 atoms, 54 k-points, bands at 2 k-points): 6 s on 16 vCPUs (AMD EPYC).", "HSE06 single point (5 atoms, 54 k-points): 18 s on 16 vCPUs (AMD EPYC).", "HSE06+SOC single point (5 atoms, 54 k-points): 21 s on 16 vCPUs (Intel Xeon).", "Together these used 12 vCPU-minutes."]}}